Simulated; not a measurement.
{"formula": "Sr2ZnNpO6", "space_group": "C2/m", "property": "refractive index and optical absorption", "method": {"name": "r²SCAN by independent particles, moved to HSE06's gap, without excitons, local fields, phonons or spin–orbit coupling", "program": "dft", "known_error": "We have no test on magnets, and in our tests on 54 other crystals with direct gaps over 1.2 eV, it missed the refractive index measured below the gap by 3% on average."}, "notes": ["In a magnet one shift for all transitions is crude, and those within an ion's own shell, which colour many such crystals, are missing. With Np, spin–orbit coupling could lower the edge by anything from almost nothing to about 1.2 eV, and no value from this spectrum is corrected for that. If p, d or f levels of Np form a band edge, spin–orbit coupling mixes them, which can brighten a weak or forbidden transition, though not one that parity forbids, and can shrink the spread between polarisations. r²SCAN misplaces the f levels of Np, so the transitions from or to them are unreliable.", "Spin–orbit coupling, which is left out, splits a partly filled f shell, and may change the gap and this spectrum markedly.", "The onsets share the error of HSE06's gap. We have no test on such magnets, and in our tests on four magnetic dioxides of actinides HSE06 missed the measured gap by 0.3 eV on average.", "The remaining notes are on the crystal's structure and ground state.", "A partly filled 5f shell has several states in r²SCAN, and a calculation can end in one that is up to 0.1 eV per atom above the lowest, with another gap and another ranking of the magnetic orders.", "The ground state's moments on neptunium are the spins alone, without the orbital moments that spin–orbit coupling brings. The real moments on neptunium, and their order, may be quite different, or they may vanish.", "r²SCAN puts the filled 5f levels of neptunium too high and the empty ones too low, so the real gap may be much wider than r²SCAN's, as it was by 1.5 to 2 eV in our tests of three dioxides.", "With spin–orbit coupling a gap in r²SCAN is usually too narrow, so it needn't be nearer the real one than the gap without.", "r²SCAN can choose the wrong magnetic order, or give one to a crystal that really has none."], "values": {"refractive_index_at_long_wavelengths": 2.08, "electronic_permittivity": 4.31, "refractive_index_at_589_nm": 2.13, "refractive_index_at_589_nm_by_polarisation": {"along b": 2.12, "at 16° from a": 2.13, "at 19° from c": 2.15}, "birefringence_at_long_wavelengths": 0.027, "birefringence_at_589_nm": 0.029, "abbe_number": 25, "onset_of_direct_absorption_at_1_per_μm_eV": 4.17, "onset_above_band_gap_eV": 0.4, "onset_of_direct_absorption_at_10_per_μm_eV": 4.57, "direct_absorption_at_589_nm_per_μm": 0, "efficiency_of_an_ideal_solar_cell_0.5_μm_thick_by_direct_absorption_percent": 0.0}, "structure": {"cell": {"a": 9.985, "b": 5.751, "c": 5.824, "beta": 125.28}, "sites": [["Sr", "4i", 0.2522, 0, 0.7621], ["Zn", "2a", 0, 0, 0], ["Np", "2d", 0, 0.5, 0.5], ["O", "4i", 0.2546, 0, 0.333], ["O", "8j", 0.0426, 0.2511, 0.7902]], "relaxed_in": "r²SCAN", "starting_structure": "a calculated one from the Alexandria database"}, "ground_state": {"method": "r²SCAN", "program": "dft", "energy_above_hull_meV_per_atom": 26, "magnetic_order": "antiferromagnetic"}, "notes_on_the_results": {"notes": ["Every transition is moved up by 1.45 eV, which makes the least direct gap 3.77 eV, as in HSE06. That is also its band gap.", "The transition across r²SCAN's least direct gap is forbidden or nearly so: its Kane energy 2|p|²/m is under 0.01 eV. The first transition at that point whose mean Kane energy is 1 eV or more lies 1.75 eV higher.", "Direct absorption that is under 1 per μm, but can still matter in a thick piece, begins at the least direct gap of 3.77 eV.", "Some polarisation reaches 1 per μm at 4.14 eV, and at 4.22 eV all of them do, a spread of 0.09 eV. The first polarisation lies at 41° from c and the last at 62° from c, 90° apart.", "Up to 11 eV, the mean ε₂, smoothed by 0.1 eV, has peaks of 4.1 at 5.2 eV, 4.8 at 6.7 eV, 4.9 at 7.2 eV and 5.5 at 10.6 eV."]}, "run_times": {"this_property": ["HSE06 single point with band energies, 2 runs (20 atoms, 24 k-points, bands at 4 k-points, spin-polarised): 4.2 to 8.8 min each on 16 vCPUs (Intel Xeon).", "PBEsol+U single point, 2 runs (20 atoms, 8 k-points, spin-polarised): 21 to 23 s each on 4 vCPUs (Intel Xeon).", "PBEsol+U search for the lowest filling of the orbitals (20 atoms, 8 k-points, spin-polarised, light settings): 12 s on 4 vCPUs (Intel Xeon).", "r²SCAN single point with independent-particle optics, 2 runs (20 atoms, 192 k-points, spin-polarised): 2.1 min (1 k-point for the optics, 73 empty bands) and 31 min (104 empty bands, k·p interpolation between the k-points) on 16 vCPUs.", "Together these used 12 vCPU-hours."]}}